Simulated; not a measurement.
{"formula": "C13H7Cl2F4Hg2NO2", "space_group": "P2_1", "property": "Bader charges", "method": {"name": "r²SCAN+rVV10, with Bader's analysis of the density", "program": "our DFT code", "known_error": "In our tests on over 100 crystals, our DFT code's and VASP's mean charges of an element differed by 0.01 e in the median, and by about 0.3 e at most, in perchlorates, where our DFT code's match a calculation with all the electrons."}, "notes": ["Sites are numbered by element in the order of the structure's list, and are given only where an element's atoms differ by 0.05 e or more.", "A Bader charge is not an oxidation state: in a salt it's usually smaller, and in an alloy it also counts how the atoms share the space.", "Our own script averages the atoms' charges, and gives any maximum of the density on a bond between two like atoms of a non-metal or metalloid to those atoms.", "The values leave out spin–orbit coupling.", "The remaining notes are on the crystal's structure and ground state.", "In a crystal of molecules, the gap in r²SCAN+rVV10 was typically 35 to 45% narrower than by G₀W₀ in our tests."], "values": {"mean_charges_e": {"N": 0.37, "H": 0.07, "Hg": 0.75, "C": 0.18, "O": -0.49, "Cl": -0.51, "F": -0.68}, "charges_of_unlike_sites_e": {"H1": 0.1, "H2": 0.08, "H3": 0.07, "H4": 0.06, "H5": 0.12, "H6": 0.03, "H7": 0.04, "C1": 0.0, "C2": -0.01, "C3": 0.2, "C4": -0.04, "C5": -0.01, "C6": 0.56, "C7": 0.01, "C8": -0.08, "C9": 0.62, "C10": -0.02, "C11": -0.07, "C12": 0.63, "C13": 0.56}, "mean_basin_volumes_Å3": {"N": 7.2, "H": 6.1, "Hg": 24.8, "C": 9.4, "O": 15.3, "Cl": 29.3, "F": 15.6}}, "structure": {"cell": {"a": 6.906, "b": 7.388, "c": 15.089, "beta": 101.69}, "sites": [["N", "2a", 0.1336, -0.0079, 0.2908], ["H", "2a", 0.0572, 0.8943, 0.1177], ["H", "2a", 0.1072, 0.0857, 0.988], ["H", "2a", 0.2229, 0.401, 0.0151], ["H", "2a", 0.1846, 0.6627, 0.1961], ["H", "2a", 0.2473, 0.3343, 0.2995], ["H", "2a", 0.3305, 0.648, 0.1119], ["H", "2a", 0.4323, 0.5994, 0.2267], ["Hg", "2a", 0.1643, 0.0917, 0.626], ["Hg", "2a", 0.3524, 0.6612, 0.5588], ["C", "2a", 0.1089, 0.0323, 0.1276], ["C", "2a", 0.1357, 0.1403, 0.056], ["C", "2a", 0.154, 0.1059, 0.2141], ["C", "2a", 0.2007, 0.318, 0.0715], ["C", "2a", 0.2177, 0.2828, 0.2309], ["C", "2a", 0.2472, 0.9071, 0.8066], ["C", "2a", 0.2395, 0.3927, 0.1583], ["C", "2a", 0.2485, 0.8819, 0.7159], ["C", "2a", 0.3023, 0.7705, 0.8698], ["C", "2a", 0.3007, 0.5862, 0.1733], ["C", "2a", 0.3105, 0.7148, 0.6877], ["C", "2a", 0.3559, 0.6029, 0.8413], ["C", "2a", 0.3606, 0.5782, 0.7508], ["O", "2a", 0.0279, 0.8567, 0.2746], ["O", "2a", 0.222, 0.0359, 0.3664], ["Cl", "2a", 0.0784, 0.3162, 0.5157], ["Cl", "2a", 0.4103, 0.5999, 0.4148], ["F", "2a", 0.1951, 0.0673, 0.8371], ["F", "2a", 0.3033, 0.798, 0.9573], ["F", "2a", 0.405, 0.4694, 0.9011], ["F", "2a", 0.4219, 0.4159, 0.7265]], "relaxed_in": "r²SCAN+rVV10", "starting_structure": "a measured one from the Crystallography Open Database"}, "ground_state": {"method": "r²SCAN+rVV10", "program": "our DFT code", "energy_above_hull_meV_per_atom": 427, "magnetic_order": "none"}, "notes_on_the_results": {"notes": ["The remaining notes are on the crystal's structure and ground state.", "Its volume ends 6% smaller than in the measured structure from which it began. The calculation leaves out thermal and zero-point expansion."]}, "run_times": {"this_property": ["Our DFT code, r²SCAN+rVV10 single point with Bader charges (62 atoms, 60 k-points): 89 s on 16 vCPUs (Intel Xeon)."]}}